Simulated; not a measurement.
{"formula": "Cu2InGaSe4", "space_group": "I-42m", "property": "surface energy and band edges", "of": {"face": "(1 0 2)", "termination": "Se, with Cu2InGaSe2 at 0.13 Å beneath it as cut"}, "method": {"name": "r²SCAN on a slab, with HSE06 for the band edges that are marked so", "program": "dft", "known_error": "In our tests on ten faces, ionisation energies were on average 0.4 eV off in HSE06 and 0.8 in r²SCAN, and up to 1.1 and 1.7 too low (MgO), and seven faces' affinities 0.3 and 0.4 eV off on average, and up to 0.9 and 1.2; the surface energy is untested."}, "notes": ["The cut breaks 4.4 Cu–Se (2.41 Å), 2.2 Ga–Se (2.44 Å) and 2.2 In–Se (2.62 Å) bonds per nm², for the two new faces together.", "The slab is bare and stoichiometric. A learned potential (PET-OMat) chose its cut and starting positions, from which r²SCAN relaxed it, with its middle held. A reconstruction may have been missed.", "The remaining notes are on the crystal's structure and ground state.", "r²SCAN puts Cu's and Ag's filled d levels too high, so such a compound's gap is typically 0.6 to 1.1 eV too narrow, and can close."], "values": {"surface_energy_J_per_m2": 0.42, "ionisation_energy_eV": 5.0, "electron_affinity_eV": 4.89, "ionisation_energy_hse06_eV": 5.58, "electron_affinity_hse06_eV": 4.75, "gap_at_face_eV": 0.11, "tensile_surface_stress_averaged_over_directions_N_per_m": 0.3, "outer_atoms_move_out_from_slab_middle_A": {"Se": 0.02}}, "structure": {"cell": {"a": 5.708, "c": 11.356}, "sites": [["Cu", "4d", 0, 0.5, 0.25], ["In", "2a", 0, 0, 0], ["Ga", "2b", 0, 0, 0.5], ["Se", "8i", 0.2359, 0.2359, 0.3658]], "relaxed_in": "r²SCAN", "starting_structure": "a calculated one from the Alexandria database", "slab": {"atoms": 72, "thickness_A": 18.1, "surface_cell": {"a": 5.71, "b": 16.1, "gamma": 90.0}}}, "ground_state": {"method": "r²SCAN", "program": "dft", "energy_above_hull_meV_per_atom": 5, "magnetic_order": "none"}, "run_times": {"this_property": ["The learned potential PET-OMat, first guess at the structure, which DFT may not use (8 atoms): 7 s on 4 vCPUs (Intel Xeon).", "The learned potential PET-OMat, screening and relaxations of candidate slabs, 3 runs (at most 128 atoms): from 61 s (1 face) to 4.8 min (13 faces) on 16 vCPUs, summing to 7.6 min.", "r²SCAN relaxation in a fixed cell, 6 runs (cell with vacuum): from 16 s (32 atoms, 16 k-points, 2 steps) to 3.7 min (64 atoms, 6 k-points, 7 steps) on 16 vCPUs, summing to 8.9 min.", "r²SCAN single point, 7 runs: from 16 s (24 atoms, 9 k-points, cell with vacuum) to 7.7 min (8 atoms, 1,260 k-points) on 4 vCPUs, summing to 12 min.", "r²SCAN single point, 10 runs: from 12 s (16 atoms, 99 k-points) to 2.8 min (96 atoms, 9 k-points, cell with vacuum) on 16 vCPUs, summing to 12 min.", "r²SCAN single point with band energies, 3 runs (cell with vacuum): from 34 s (32 atoms, 25 k-points, bands at 28 k-points) to 4.3 min (96 atoms, 9 k-points, bands at 14 k-points) on 16 vCPUs (AMD EPYC), summing to 7.9 min.", "r²SCAN single point with band energies, 2 runs (8 atoms, bands at 1 k-point): 12 s (5×5×5 k-mesh) and 20 s (75 k-points) on 4 vCPUs (Intel Xeon).", "HSE06 single point with band energies (8 atoms, 75 k-points, bands at 1 k-point): 17 s on 16 vCPUs (AMD EPYC).", "HSE06 single point (8 atoms, 75 k-points): 31 s on 16 vCPUs (AMD EPYC).", "HSE06 single point with band energies (8 atoms, 75 k-points, bands at 3 k-points): 27 s on 16 vCPUs (AMD EPYC).", "HSE06 single point, 3 runs (cell with vacuum): from 79 s (24 atoms, 9 k-points) to 3.6 min (64 atoms, 4 k-points) on 16 vCPUs, summing to 6.6 min.", "Together these used 13 vCPU-hours.", "These runs were for 4 cuts of its faces together."]}}